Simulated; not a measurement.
{"formula": "Ta2Rh2Au", "space_group": "P4/mbm", "property": "orbital make-up of the electronic states", "method": {"name": "r²SCAN, with Löwdin's projections of the states", "program": "our DFT code", "known_error": "In our tests on 61 crystals, our DFT code and VASP agreed within 0.05 eV on a centre and 1 point on a share nine times in ten, but another choice of orbitals often changes a share by 10 to 60% of itself, and typically moves a centre by 0.1 eV, or by 0.3 for an early metal's d and 0.7 for a metal's p."}, "notes": ["Our DFT code projects the states on free atoms' orbitals, made orthogonal by Löwdin's method, and our own script averages over energy, so counts and shares are approximate.", "A shell's centre is the mean energy of the middle 80% of its filled states, over all its element's atoms, and its marks are the means around their 10% and 90% points. Its count includes its share of the bonds, so a formally empty shell has one too.", "Energies are from the Fermi level, and states are counted down to −12 eV, or −17 for Ta 5d. A shell may have gaps between its marks, so its centre is a mean and needn't be a level. Weight in a distant band can pull a mark far out, and the centre too.", "Densities of states are of both spins, and are converged to about 5%, except beside narrow peaks and in dips. Those at the Fermi level are averaged over about 0.1 eV, so beside a steep edge they take in its tail.", "The rest of the states lies in shells that aren't named, such as most elements' outer s, or in no orbital, as between the atoms. Most metals' empty p shells aren't projected on, so their neighbours' counts and shares take in part of that weight.", "These states are calculated without spin–orbit coupling, which would split Au 5d and Ta 5d."], "structure": {"cell": {"a": 7.471, "c": 2.948}, "sites": [["Ta", "4g", 0.1671, 0.6671, 0], ["Rh", "4h", 0.369, 0.869, 0.5], ["Au", "2b", 0, 0, 0.5]], "relaxed_in": "r²SCAN", "starting_structure": "a calculated one from the Alexandria database"}, "values": {"filled_shells": {"Ta 5d": {"electrons_per_atom": 3.9, "centre_eV": -3.04, "lower_mark_eV": -5.9, "upper_mark_eV": -0.4}, "Rh 4d": {"electrons_per_atom": 8.2, "centre_eV": -3.59, "lower_mark_eV": -5.6, "upper_mark_eV": -1.8}, "Au 5d": {"electrons_per_atom": 9.6, "centre_eV": -4.79, "lower_mark_eV": -6.0, "upper_mark_eV": -2.8}}, "states_at_the_fermi_level_per_eV_per_atom": 0.69, "mean_states_per_eV_per_atom_in_ranges_from_the_fermi_level": {"−1.5 to 0 eV": 0.59, "−0.3 to 0 eV": 0.67, "0 to 0.3 eV": 0.65, "0 to 1.5 eV": 0.62}, "shares_at_the_fermi_level_percent": {"Ta 5d": 58, "Rh 4d": 23, "Au 5d": 6, "the rest": 14}, "states_at_the_fermi_level_per_eV_per_atom_of_its_element": {"Ta 5d": 1.0, "Rh 4d": 0.4, "Au 5d": 0.19}}, "ground_state": {"method": "r²SCAN", "program": "our DFT code", "energy_above_hull_meV_per_atom": 84, "magnetic_order": "none"}, "notes_on_the_results": {"notes": ["Within 1.5 eV of the Fermi level the density of states, per eV and atom and averaged over about 0.1 eV, is highest (0.80) at +0.45 eV. Within 1.5 eV of the Fermi level it is lowest (0.46) at −0.50 eV."]}, "run_times": {"this_property": ["Our DFT code, r²SCAN single point with density of states (10 atoms, 300 k-points, 1,782-point k-mesh for the density of states): 32 s on 16 vCPUs (Intel Xeon)."]}}